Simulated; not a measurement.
{"formula": "ScAgAuGa", "space_group": "F-43m", "property": "relaxed structure and formation energy", "method": {"name": "r²SCAN", "program": "our DFT code", "known_error": "On alloys and other crystals with few anions or none in our tests, it missed measured formation enthalpies by 0.05 eV per atom and volumes by 1.5% on average. Its competing phases and elements may have used any of our builds. Put on one zero, their energies agreed within 0.13 meV per atom in nine of ten, but about one magnetic run in fifty ended in another state."}, "notes": ["A learned potential took the relaxation's first steps, and DFT finished it. No distortion of lower symmetry was looked for, except any that an order of spins or orbitals brings, so the crystal may be unstable against one.", "The values with spin–orbit coupling rest on a further run, with no atom moved. All the others leave it out. In our tests on six compounds, our DFT code and VASP differed by 0.01 eV per atom on average in the coupling's effect on the formation energy.", "The hull is built from a list of measured and predicted phases of these elements, in the same method. Most of those were relaxed by a learned potential and then loosely by DFT, which in a few left the potential's cell as it was.", "In our tests the cohesive energies of 22 transition metals missed by 0.4 eV per atom on average, and a compound carries its elements' errors in proportion.", "The states at the Fermi level are averaged over about 0.1 eV.", "The formation energy is relative to hcp Sc (ferromagnetic in r²SCAN, unlike the real metal; the moments lower that metal by about 40 meV per Sc atom), fcc Ag, fcc Au and α-Ga.", "Our list of phases has no other structure of this formula, so none was compared."], "structure": {"cell": {"a": 6.548}, "sites": [["Sc", "4a", 0, 0, 0], ["Ag", "4c", 0.25, 0.25, 0.25], ["Au", "4d", 0.75, 0.75, 0.75], ["Ga", "4b", 0.5, 0.5, 0.5]], "relaxed_in": "r²SCAN", "before_relaxation": {"source": "a calculated one from the Open Quantum Materials Database", "space_group": "F-43m", "cell": {"a": 6.615}, "sites": [["Sc", "4a", 0, 0, 0], ["Ag", "4c", 0.25, 0.25, 0.25], ["Au", "4d", 0.75, 0.75, 0.75], ["Ga", "4b", 0.5, 0.5, 0.5]]}}, "values": {"formation_energy_eV_per_atom": -0.483, "energy_above_hull_meV_per_atom": 121, "cohesive_energy_eV_per_atom": 3.77, "band_gap_eV": 0.0, "states_at_fermi_level_per_eV_per_atom": 0.34, "unenhanced_sommerfeld_coefficient_mJ_per_K2_per_mol_of_atoms": 0.8, "density_g_per_cm3": 9.93, "volume_Å3_per_atom": 17.54, "magnetic_order": "none", "formation_energy_with_spin_orbit_eV_per_atom": -0.496, "band_gap_with_spin_orbit_eV": 0.0, "states_at_fermi_level_with_spin_orbit_per_eV_per_atom": 0.36, "dimensions_of_bonding": 3, "is_polar": false, "nearest_neighbours_Å": {"Ag–Ga": 2.84, "Sc–Ag": 2.84, "Sc–Au": 2.84}, "neighbours": {"Sc": "4 Ag at 2.84 Å, 4 Au at 2.84 Å and 6 Ga at 3.27 Å", "Ag": "4 Ga at 2.84 Å, 4 Sc at 2.84 Å and 6 Au at 3.27 Å", "Au": "4 Sc at 2.84 Å, 4 Ga at 2.84 Å and 6 Ag at 3.27 Å", "Ga": "4 Ag at 2.84 Å, 4 Au at 2.84 Å and 6 Sc at 3.27 Å"}, "lowest_mixture_of_other_formulas": [{"formula": "ScAuGa", "space_group": "Imm2", "share_of_atoms": 0.75, "formation_energy_eV_per_atom": -0.805, "structure_is_by_analogy": true}, {"formula": "Ag", "share_of_atoms": 0.25}], "energy_above_that_mixture_meV_per_atom": 121}, "notes_on_the_results": {"notes": ["No lower state came from starting with parallel or opposed spins."]}, "run_times": {"relaxation_and_ground_state": ["The learned potential PET-MAD, first guess at the structure, which DFT may not use (4 atoms): 10 s on 4 vCPUs (AMD EPYC).", "Our DFT code, r²SCAN single point, 8 runs: from 5 s (4 atoms, 5×5×5 k-mesh, spin-polarised) to 21 s (8 atoms, 256 k-points, spin-polarised, light settings) on 4 vCPUs (AMD EPYC), summing to 72 s.", "Our DFT code, r²SCAN relaxation, 2 runs (4 atoms, 4 steps): 8 s (8×8×8 k-mesh) and 16 s (14×14×14 k-mesh) on 4 vCPUs (AMD EPYC).", "Our DFT code, r²SCAN single point with band energies (4 atoms, 9×9×9 k-mesh, bands at 108 k-points): 9 s on 4 vCPUs (AMD EPYC).", "Our DFT code, r²SCAN single point with density of states (4 atoms, 2,000 k-points): 13 s on 4 vCPUs (AMD EPYC).", "Our DFT code, r²SCAN+SOC single point with density of states (4 atoms, 2,000 k-points): 12 s on 16 vCPUs (AMD EPYC).", "Together these used 12 vCPU-minutes."]}}